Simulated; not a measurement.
{"formula": "GeVSe3", "space_group": "P2_1/m", "property": "Bader charges", "method": {"name": "r²SCAN+rVV10, with Bader's analysis of the density", "program": "our DFT code", "known_error": "In our tests on over 100 crystals, our DFT code's and VASP's mean charges of an element differed by 0.01 e in the median, and by about 0.3 e at most, in perchlorates, where our DFT code's match a calculation with all the electrons."}, "notes": ["Sites are numbered by element in the order of the structure's list, and are given only where an element's atoms differ by 0.05 e or more.", "A Bader charge is not an oxidation state: in a salt it's usually smaller, and in an alloy it also counts how the atoms share the space.", "Our own script averages the atoms' charges, and gives any maximum of the density on a bond between two like atoms of a non-metal or metalloid to those atoms.", "Electrons between the atoms, as in an electride, count as an atom's unless the density has a maximum there.", "The remaining notes are on the crystal's structure and ground state.", "r²SCAN+rVV10 can give a metal moments that are too large, or that the real one lacks, and can choose the wrong order."], "caution": "The crystal's structure or ground state is in some doubt; see the notes after the results.", "structure": {"cell": {"a": 6.62, "b": 3.568, "c": 9.182, "beta": 89.9}, "sites": [["Ge", "2e", 0.0672, 0.25, 0.2938], ["V", "2e", 0.4291, 0.25, 0.6631], ["Se", "2e", 0.1178, 0.25, 0.8346], ["Se", "2e", 0.4106, 0.25, 0.181], ["Se", "2e", 0.7456, 0.25, 0.4938]], "relaxed_in": "r²SCAN+rVV10", "starting_structure": "a calculated one from the Alexandria database"}, "values": {"mean_charges_e": {"Ge": 0.85, "V": 1.37, "Se": -0.74}, "charges_of_unlike_sites_e": {"Se1": -0.62, "Se2": -0.71, "Se3": -0.89}, "mean_basin_volumes_Å3": {"Ge": 15.3, "V": 10.7, "Se": 27.5}}, "ground_state": {"method": "r²SCAN+rVV10", "program": "our DFT code", "energy_above_hull_meV_per_atom": 47, "magnetic_order": "antiferromagnetic"}, "notes_on_the_results": {"notes": ["The remaining notes are on the crystal's structure and ground state.", "The ground state's bands, in r²SCAN+rVV10, touch or overlap only slightly, and that functional can close a real gap."]}, "run_times": {"this_property": ["Our DFT code, r²SCAN+rVV10 single point with Bader charges (10 atoms, 400 k-points, spin-polarised): 2.3 min on 16 vCPUs (Intel Xeon)."]}}